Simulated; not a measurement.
{"material": "amorphous SiO₂/largely crystalline HfO₂ with an oxide layer of 75% Li and 25% Mo", "family": "dipole layers between amorphous silica and largely crystalline hafnia", "design": {"dopant": "Mo", "codopant": "Li", "share": 75}, "added_cations_1e14_per_cm2": {"Li": 5.44, "Mo": 1.81}, "method": "Learned potentials made this structure. NEP89 quenched the two films, and PET-MAD relaxed them, and then, with every mass set to 25 u, melted the middle of the stack at 5000 K, held it at 3200 K for 4.5 ps, cooled it to 1400 K in 9 ps and then to 100 K, and relaxed it. r²SCAN at 500 eV (PAW, Γ point, dipole correction) then relaxed it for up to 12 steps, towards 0.12 eV/Å. Atoms tagged 0 stayed where the potentials put them, and those tagged 2 moved as one body. The undoped stacks' and crystalline oxides' values were calculated beforehand in the DFT code, with the same PAW files. A threshold shift is the vacuum step of a blank, which is the same stack with a layer of HfO₂, less this stack's.", "check_against_measurements": "This method missed its check: for six elements, differences between mean shifts were 0.32 V off, where 0.25 was allowed and predicting no change gives 0.44. That supports a large change's direction, and not its size. The other quantities are unchecked. No measured shift was compared for Li. No measured shift was compared for Mo.", "limits": "There is no silicon channel, gate metal or fixed charge, and the layer was put at the interface by hand. The potentials have no explicit long-range electrostatics. PET-MAD's energies favour large dipoles more than r²SCAN's do, so it probably exaggerates differences between layers. The slab's free faces can set its gap. The melt's height is fixed by an assumed volume for each oxide, which the added thickness mostly repeats.", "note": "This is one small glass. Its step scatters from glass to glass by 0.6 to 1.2 V, depending on the layer, so only the mean of many is a prediction. A state's shares are as the DFT code divides it among the atoms, and another division would give other shares.", "zero_of_the_shifts": "The blank only adds HfO₂ to HfO₂, which should shift nothing, yet its vacuum step lies 0.26 ± 0.05 V from that of the stack with no layer, for an unknown cause. So the zero of these shifts is unsure by about that much, and those from the blank were mostly more negative than the measured ones.", "threshold_shift_of_all_cells_V": {"mean": -0.818, "standard_error": 0.082, "cells": 128, "mean_from_the_stack_with_no_layer": -0.553}, "r2SCAN": {"vacuum_step_hafnia_less_silica_eV": 0.13, "slab_gap_eV": 2.311, "highest_filled_state_shares": {"O": 0.95, "Si": 0.0, "Hf": 0.04, "Li": 0.01, "Mo": 0.0}, "lowest_empty_state_shares": {"O": 0.39, "Si": 0.0, "Hf": 0.03, "Li": 0.01, "Mo": 0.57}, "threshold_shift_V": -1.146, "largest_force_left_eV_per_angstrom": 1.001, "dopants": {"Li": {"effective_coordination_number": 3.23, "oxygen_bond_angstrom": 1.975, "share_of_its_oxygens_on_Si": 0.36, "share_of_its_oxygens_on_Hf": 0.68}, "Mo": {"effective_coordination_number": 4.31, "oxygen_bond_angstrom": 1.804, "share_of_its_oxygens_on_Si": 0.0, "share_of_its_oxygens_on_Hf": 0.78}}, "Si_O_Si_bridges": 44, "oxygens_on_one_Si": 8, "O_O_bonds": 0}, "structure_from_the_learned_potentials": {"cell_angstrom": [10.5, 10.5, 28.0], "elements": "O Si O O O Si Si Si Si O O Si O O O O Si O O O O O O Si O Si O O O O O Si O O O O Si O O Si O O Si O Si Si O O O Si Si Si Si O Si Si O Si O O O Si Si O O O O O O O O O O Hf O O O Hf Hf Hf O O O Hf O O O O Hf Hf Hf Hf O Hf Hf O O O O O Hf Hf O O O Hf Hf Hf O O O O O O O Hf O O O O O O O Hf O O Hf Hf Hf O O Hf O O O O Hf O O O O O O Hf Li O Li O Li O Mo O O Li Mo O O Li O O Li", "tags": "10011101111111000001100011010111011110101011100001010001110100000111000122221112212121111111212211222121222122221112111221121212211122112211221211111111111111111", "positions_angstrom": [[4.678, 10.053, 11.833], [4.524, 10.298, 5.717], [1.972, 4.996, 6.263], [3.173, 10.376, 9.734], [1.936, 3.554, 10.542], [2.182, 2.867, 12.041], [3.104, 3.962, 6.833], [9.682, 6.394, 11.982], [5.834, 9.194, 11.074], [0.822, 8.529, 10.146], [8.101, 6.508, 12.347], [0.621, 8.92, 11.704], [2.976, 1.451, 11.868], [6.166, 2.313, 12.909], [4.598, 0.019, 7.355], [3.506, 0.895, 5.053], [0.924, 6.164, 6.728], [7.426, 4.479, 6.11], [9.435, 8.549, 8.427], [10.389, 5.022, 12.385], [7.273, 9.83, 11.441], [1.912, 10.171, 6.658], [0.801, 6.593, 8.297], [9.848, 1.529, 6.061], [0.074, 7.641, 12.514], [5.762, 2.526, 14.53], [3.828, 8.836, 5.492], [8.515, 1.645, 11.861], [4.62, 3.964, 6.166], [7.055, 2.454, 15.525], [3.573, 5.524, 10.8], [10.418, 7.541, 9.251], [3.237, 8.404, 8.011], [8.201, 3.749, 13.419], [5.733, 5.203, 12.263], [3.314, 3.836, 12.786], [3.172, 10.442, 11.355], [7.57, 10.186, 7.31], [7.449, 3.57, 10.713], [2.565, 8.672, 6.537], [9.976, 10.079, 11.845], [9.697, 3.078, 6.468], [7.563, 2.901, 12.216], [5.844, 7.7, 11.644], [6.68, 6.327, 11.567], [2.15, 1.126, 5.936], [9.974, 0.565, 7.374], [9.91, 5.659, 6.344], [6.497, 2.114, 6.697], [3.44, 4.142, 9.873], [7.138, 0.727, 6.126], [8.609, 0.2, 11.203], [8.919, 4.444, 6.816], [8.658, 4.427, 8.434], [4.135, 9.626, 8.64], [7.28, 4.507, 9.378], [5.463, 9.188, 9.487], [4.07, 5.27, 12.343], [6.092, 4.233, 8.312], [2.053, 9.543, 12.106], [2.488, 2.455, 6.832], [8.942, 10.105, 8.192], [6.124, 3.7, 6.769], [1.508, 7.546, 6.054], [8.492, 1.073, 5.282], [6.994, 5.976, 10.009], [8.779, 0.321, 9.615], [9.77, 6.467, 10.313], [3.309, 4.565, 8.298], [6.03, 0.002, 5.181], [0.724, 1.404, 5.204], [4.517, 3.071, 10.214], [3.627, 2.804, 21.129], [5.377, 3.92, 21.41], [0.13, 5.33, 20.928], [5.37, 5.291, 22.879], [3.722, 5.312, 16.582], [7.027, 3.002, 18.699], [7.106, 6.385, 18.845], [7.13, 1.337, 22.519], [7.128, 0.08, 20.938], [2.129, 9.872, 16.821], [1.876, 0.041, 22.891], [7.344, 4.894, 15.388], [7.124, 8.054, 21.12], [5.26, 9.3, 19.333], [3.723, 6.364, 13.452], [2.361, 6.665, 18.59], [10.268, 3.844, 14.189], [3.566, 4.899, 18.69], [3.758, 8.184, 18.532], [0.391, 6.104, 18.961], [3.615, 5.331, 20.928], [10.198, 3.008, 17.895], [8.881, 3.919, 21.413], [8.874, 5.294, 22.88], [1.977, 9.202, 19.327], [5.349, 4.11, 14.831], [8.882, 0.041, 22.889], [5.378, 0.042, 22.893], [5.375, 9.172, 21.42], [4.254, 6.738, 15.36], [3.624, 0.08, 20.936], [9.786, 2.594, 15.835], [0.13, 2.804, 21.13], [3.621, 6.582, 22.513], [1.878, 3.921, 21.416], [0.307, 10.123, 18.686], [0.129, 0.082, 20.932], [0.123, 8.056, 21.123], [5.381, 2.484, 22.939], [1.87, 7.734, 22.943], [8.873, 3.703, 19.332], [7.095, 8.095, 17.948], [5.359, 3.973, 19.331], [3.628, 1.335, 22.519], [2.089, 7.309, 15.485], [8.996, 6.61, 19.242], [4.958, 6.565, 18.88], [1.88, 2.484, 22.947], [5.375, 7.732, 22.941], [0.121, 4.933, 17.454], [7.193, 4.784, 17.425], [7.122, 6.584, 22.509], [0.781, 1.505, 18.476], [7.12, 5.33, 20.924], [3.385, 3.449, 15.734], [8.875, 9.172, 21.416], [0.129, 1.333, 22.52], [9.262, 5.329, 15.104], [0.153, 8.063, 17.427], [7.027, 10.05, 18.652], [7.131, 2.805, 21.126], [8.871, 7.734, 22.94], [8.456, 1.803, 17.816], [3.447, 3.032, 17.609], [1.873, 9.172, 21.417], [3.623, 8.055, 21.129], [1.558, 4.039, 15.144], [1.739, 4.266, 19.35], [1.874, 5.292, 22.89], [8.878, 2.485, 22.946], [8.918, 9.653, 19.302], [0.123, 6.586, 22.513], [6.474, 8.351, 16.257], [6.003, 1.338, 18.66], [0.967, 5.693, 15.971], [6.299, 6.59, 15.297], [0.076, 0.568, 13.522], [8.779, 0.606, 14.299], [1.112, 8.733, 15.995], [4.367, 1.826, 14.904], [7.173, 10.33, 16.533], [0.286, 4.533, 10.493], [8.561, 0.887, 15.98], [0.494, 9.447, 14.526], [4.407, 8.251, 16.633], [4.072, 1.638, 19.022], [9.902, 10.436, 16.707], [0.853, 2.54, 12.877], [4.802, 2.104, 11.644]]}, "structure_after_r2SCAN": {"cell_angstrom": [10.5, 10.5, 28.0], "elements": "O Si O O O Si Si Si Si O O Si O O O O Si O O O O O O Si O Si O O O O O Si O O O O Si O O Si O O Si O Si Si O O O Si Si Si Si O Si Si O Si O O O Si Si O O O O O O O O O O Hf O O O Hf Hf Hf O O O Hf O O O O Hf Hf Hf Hf O Hf Hf O O O O O Hf Hf O O O Hf Hf Hf O O O O O O O Hf O O O O O O O Hf O O Hf Hf Hf O O Hf O O O O Hf O O O O O O Hf Li O Li O Li O Mo O O Li Mo O O Li O O Li", "tags": "10011101111111000001100011010111011110101011100001010001110100000111000122221112212121111111212211222121222122221112111221121212211122112211221211111111111111111", "positions_angstrom": [[4.702, 10.09, 11.83], [4.524, 10.298, 5.717], [1.972, 4.996, 6.263], [3.199, 10.426, 9.712], [2.001, 3.596, 10.502], [2.271, 2.959, 12.006], [3.104, 3.962, 6.833], [9.724, 6.437, 11.978], [5.865, 9.274, 11.048], [0.838, 8.572, 10.146], [8.118, 6.578, 12.315], [0.633, 9.004, 11.711], [3.036, 1.521, 11.871], [6.309, 2.427, 13.026], [4.598, 0.019, 7.355], [3.506, 0.895, 5.053], [0.924, 6.164, 6.728], [7.426, 4.479, 6.11], [9.435, 8.549, 8.427], [10.452, 5.049, 12.24], [7.292, 9.92, 11.428], [1.912, 10.171, 6.658], [0.801, 6.593, 8.297], [9.848, 1.529, 6.061], [0.076, 7.716, 12.502], [5.935, 2.906, 14.602], [3.828, 8.836, 5.492], [8.53, 1.738, 11.826], [4.62, 3.964, 6.166], [7.17, 2.938, 15.707], [3.632, 5.572, 10.675], [10.442, 7.574, 9.26], [3.237, 8.404, 8.011], [8.192, 4.055, 13.29], [5.766, 5.29, 12.146], [3.422, 3.939, 12.722], [3.212, 10.518, 11.332], [7.57, 10.186, 7.31], [7.434, 3.622, 10.687], [2.565, 8.672, 6.537], [9.996, 10.182, 11.756], [9.697, 3.078, 6.468], [7.619, 3.025, 12.206], [5.896, 7.772, 11.571], [6.726, 6.407, 11.476], [2.15, 1.126, 5.936], [9.974, 0.565, 7.374], [9.91, 5.659, 6.344], [6.497, 2.114, 6.697], [3.498, 4.144, 9.847], [7.138, 0.727, 6.126], [8.619, 0.298, 11.16], [8.919, 4.444, 6.816], [8.658, 4.427, 8.434], [4.135, 9.626, 8.64], [7.286, 4.538, 9.358], [5.484, 9.235, 9.464], [4.116, 5.393, 12.217], [6.092, 4.233, 8.312], [2.092, 9.606, 12.052], [2.488, 2.455, 6.832], [8.942, 10.105, 8.192], [6.124, 3.7, 6.769], [1.508, 7.546, 6.054], [8.492, 1.073, 5.282], [7.043, 6.039, 9.929], [8.751, 0.386, 9.571], [9.754, 6.541, 10.306], [3.309, 4.565, 8.298], [6.03, 0.002, 5.181], [0.724, 1.404, 5.204], [4.569, 3.079, 10.227], [3.761, 3.372, 20.712], [5.511, 4.489, 20.993], [0.264, 5.899, 20.511], [5.504, 5.86, 22.462], [3.903, 5.842, 16.225], [7.123, 3.527, 17.86], [7.212, 6.92, 18.442], [7.264, 1.906, 22.102], [7.262, 0.649, 20.521], [2.382, 10.321, 16.279], [2.01, 0.61, 22.474], [7.462, 5.594, 14.876], [7.258, 8.623, 20.704], [5.39, 9.896, 18.924], [3.706, 6.542, 13.222], [2.544, 7.209, 18.257], [10.288, 3.923, 14.136], [3.736, 5.469, 18.337], [3.904, 8.752, 18.169], [0.465, 6.942, 18.565], [3.749, 5.9, 20.511], [10.622, 3.777, 18.015], [9.015, 4.488, 20.996], [9.008, 5.862, 22.463], [2.102, 9.755, 18.912], [5.57, 4.506, 14.645], [9.016, 0.61, 22.473], [5.512, 0.61, 22.476], [5.509, 9.74, 21.003], [4.31, 7.288, 15.012], [3.758, 0.648, 20.519], [9.894, 3.305, 16.12], [0.264, 3.373, 20.714], [3.755, 7.151, 22.097], [2.012, 4.49, 21.0], [0.44, 10.739, 18.398], [0.263, 0.65, 20.515], [0.257, 8.624, 20.706], [5.515, 3.053, 22.522], [2.004, 8.303, 22.526], [8.85, 4.269, 18.86], [7.197, 8.658, 17.549], [5.64, 4.573, 18.84], [3.763, 1.903, 22.102], [2.164, 7.764, 15.112], [9.073, 7.249, 18.929], [5.097, 7.144, 18.517], [2.014, 3.052, 22.53], [5.509, 8.3, 22.524], [0.243, 5.634, 17.204], [7.317, 5.534, 16.871], [7.256, 7.153, 22.092], [1.058, 2.039, 18.184], [7.254, 5.899, 20.507], [3.478, 3.962, 15.462], [9.009, 9.741, 20.999], [0.263, 1.902, 22.103], [9.463, 5.736, 14.695], [0.321, 8.593, 17.123], [7.199, 10.628, 18.275], [7.265, 3.374, 20.709], [9.005, 8.303, 22.523], [8.648, 1.99, 17.799], [3.576, 3.604, 17.326], [2.007, 9.741, 21.0], [3.757, 8.624, 20.712], [1.594, 4.382, 14.92], [1.846, 4.707, 18.937], [2.008, 5.861, 22.473], [9.013, 3.053, 22.529], [9.068, 10.11, 18.925], [0.257, 7.155, 22.096], [6.566, 8.93, 15.852], [6.089, 1.89, 18.15], [0.79, 6.16, 15.462], [6.347, 7.22, 14.726], [0.194, 0.938, 13.266], [9.324, 1.822, 14.269], [1.237, 9.212, 15.64], [4.52, 2.254, 14.944], [7.542, 10.833, 16.102], [0.363, 4.617, 10.44], [8.917, 1.51, 15.966], [0.488, 9.818, 14.174], [4.542, 8.784, 16.256], [4.173, 2.082, 18.634], [10.289, 10.969, 16.375], [0.954, 2.667, 12.839], [4.844, 2.304, 11.82]]}, "run_times": ["melt and quench of 2 cells with the learned potential PET-MAD, 64 runs (161 atoms): 2,026 to 5,312 s each on 4 vCPUs (AMD EPYC, Intel Xeon).", "r²SCAN relaxation, 128 runs (161 atoms): 101 to 1,311 s each on 16 vCPUs (AMD EPYC, Intel Xeon).", "HSE06 single point, 4 runs (161 atoms): 416 to 1,036 s each on 16 vCPUs (AMD EPYC, Intel Xeon)."]}